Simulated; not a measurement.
{"formula": "Ca2Ta2O7", "space_group": "C2", "property": "the electronic and static permittivities, Born charges and optical vibrations at Γ", "method": {"name": "the dielectric response, starting from the crystal as relaxed in r²SCAN", "program": "our DFT code", "run_in": "r²SCAN", "as_run": ["Our DFT code calculated the response to a field and the vibrations at Γ by perturbation theory in r²SCAN, for the relaxed crystal."], "by_quantity": ["birefringence: r²SCAN, of the electrons alone, at long wavelengths; in size", "refractive index: r²SCAN, of the electrons alone, at long wavelengths"], "in_general": "Perturbation theory gives the electronic permittivity and, except in most magnets, the Born charges. Where it can't take the ground state's functional, another stands in. Harmonic vibrations give the ions' part. Against measurements, r²SCAN's electronic permittivity was typically 5% off (HSE06's 2%), at worst 31% high or 66% low, and the top frequency 3%. Across 120 crystals, r²SCAN's static permittivity was typically 4% off below 20, and 21% above. Our DFT code gives the electrons' response and force constants. A repeat uses VASP. Our own scripts take slopes where runs give only forces or Berry phases, impose symmetry and sum rules, find the modes, and apply Gonze and Lee's formulas."}, "notes": ["Our DFT code calculated the response to a field and the vibrations at Γ by perturbation theory in r²SCAN, for the relaxed crystal."], "caution": "Some of these results are doubtful; see the notes after them.", "values": {"electronic_permittivity": 4.3, "static_permittivity": null, "refractive_index": 2.074, "birefringence": 0.012, "lowest_optical_vibration_at_Γ_in_cm⁻¹": -37, "highest_vibration_at_Γ_without_the_longitudinal_shift_in_cm⁻¹": 932, "highest_vibration_at_Γ_with_the_longitudinal_shift_in_cm⁻¹": 933}, "structure": {"cell": {"a": 12.717, "b": 7.377, "c": 42.514, "beta": 95.7}, "sites": [["Ca", "2a", 0, 0, 0], ["Ca", "2b", 0, 0.0187, 0.5], ["Ca", "4c", 0.0288, 0.2953, 0.3563], ["Ca", "4c", 0.0695, 0.7912, 0.927], ["Ca", "4c", 0.0747, 0.0342, 0.7156], ["Ca", "4c", 0.1046, 0.754, 0.5676], ["Ca", "4c", 0.1015, 0.2638, 0.5715], ["Ca", "4c", 0.1246, 0.5165, 0.8597], ["Ca", "4c", 0.1273, 0.283, 0.1395], ["Ca", "4c", 0.1224, 0.7911, 0.1431], ["Ca", "4c", 0.1498, 0.5242, 0.4261], ["Ca", "4c", 0.1749, 0.7747, 0.288], ["Ca", "4c", 0.1838, 0.2735, 0.7878], ["Ca", "4c", 0.1929, 0.2649, 0.2919], ["Ca", "4c", 0.2467, 0.2448, 0.0031], ["Ta", "2a", 0, 0.5429, 0], ["Ta", "2b", 0, 0.5142, 0.5], ["Ta", "4c", 0.0366, 0.7739, 0.3559], ["Ta", "4c", 0.0617, 0.2657, 0.9307], ["Ta", "4c", 0.0605, 0.53, 0.2105], ["Ta", "4c", 0.0652, 0.0296, 0.2186], ["Ta", "4c", 0.0703, 0.5032, 0.7165], ["Ta", "4c", 0.1179, 0.0206, 0.8556], ["Ta", "4c", 0.1303, 0.0345, 0.4281], ["Ta", "4c", 0.187, 0.779, 0.784], ["Ta", "4c", 0.1889, 0.0132, 0.0705], ["Ta", "4c", 0.1882, 0.5159, 0.0716], ["Ta", "4c", 0.2113, 0.0197, 0.6416], ["Ta", "4c", 0.2116, 0.522, 0.641], ["Ta", "4c", 0.2485, 0.767, 0.4981], ["O", "4c", 0.0027, 0.7079, 0.312], ["O", "4c", 0.003, 0.5152, 0.4534], ["O", "4c", 0.0049, 0.0135, 0.4493], ["O", "4c", 0.0149, 0.313, 0.3043], ["O", "4c", 0.0173, 0.0296, 0.1703], ["O", "4c", 0.0186, 0.2804, 0.2162], ["O", "4c", 0.0359, 0.0613, 0.0627], ["O", "4c", 0.0423, 0.568, 0.2577], ["O", "4c", 0.0573, 0.4211, 0.0852], ["O", "4c", 0.0566, 0.1912, 0.885], ["O", "4c", 0.0594, 0.8009, 0.8751], ["O", "4c", 0.0596, 0.9779, 0.6486], ["O", "4c", 0.0606, 0.3259, 0.9751], ["O", "4c", 0.0607, 0.5171, 0.1653], ["O", "4c", 0.0652, 0.7265, 0.9773], ["O", "4c", 0.0646, 0.5966, 0.629], ["O", "4c", 0.068, 0.2401, 0.4065], ["O", "4c", 0.0736, 0.8292, 0.4016], ["O", "4c", 0.0823, 0.9768, 0.7738], ["O", "4c", 0.0926, 0.5829, 0.7964], ["O", "4c", 0.0997, 0.0276, 0.2636], ["O", "4c", 0.1025, 0.3119, 0.5077], ["O", "4c", 0.102, 0.7183, 0.5068], ["O", "4c", 0.1167, 0.7817, 0.2104], ["O", "4c", 0.1372, 0.5193, 0.026], ["O", "4c", 0.1397, 0.7592, 0.0791], ["O", "4c", 0.1401, 0.5716, 0.3637], ["O", "4c", 0.1487, 0.929, 0.3424], ["O", "4c", 0.1556, 0.4629, 0.9213], ["O", "4c", 0.1594, 0.2714, 0.6342], ["O", "4c", 0.1578, 0.3165, 0.7363], ["O", "4c", 0.1604, 0.7167, 0.7385], ["O", "4c", 0.1739, 0.0889, 0.9424], ["O", "4c", 0.1821, 0.5193, 0.6859], ["O", "4c", 0.1841, 0.9751, 0.0244], ["O", "4c", 0.1887, 0.2373, 0.8396], ["O", "4c", 0.1882, 0.9892, 0.5955], ["O", "4c", 0.1955, 0.8536, 0.8289], ["O", "4c", 0.1955, 0.0428, 0.1171], ["O", "4c", 0.203, 0.1015, 0.2065], ["O", "4c", 0.2076, 0.4613, 0.2246], ["O", "4c", 0.2136, 0.2061, 0.4561], ["O", "4c", 0.2105, 0.8202, 0.4536], ["O", "4c", 0.226, 0.0142, 0.5136], ["O", "4c", 0.2325, 0.0399, 0.6886], ["O", "4c", 0.2329, 0.2674, 0.3512], ["O", "4c", 0.2344, 0.5316, 0.596], ["O", "4c", 0.236, 0.2612, 0.0622], ["O", "4c", 0.2486, 0.4876, 0.1146]], "relaxed_in": "r²SCAN", "starting_structure": "a measured one from the Crystallography Open Database"}, "notes_on_the_results": {"notes": ["Electronic permittivity ε∞, with the ions held: 4.31 along b, and from 4.27 to 4.32 in the plane of a and c, with a mean of 4.30. Well below the gap and above the vibrations, the mean gives a refractive index of 2.074, and the birefringence is 0.012.", "Born charges in e, as means over directions, with their range over an element's sites: Ca +2.50 to +2.61, Ta +6.48 to +7.45, O −3.01 to −2.37.", "The static permittivity is too unsure to count as a result. A polar vibration, at 37i cm⁻¹, is too near zero to tell whether the crystal would distort, since for such a vibration a real frequency under 60 cm⁻¹ can't be told from an imaginary one. From the electrons and the real vibrations alone, the static permittivity would be 75.8 along b, and from 48.3 to 76.1 in the plane of a and c, with a mean of 66.8.", "Optical vibrations at Γ, without the longitudinal shift, run from 37i to 932 cm⁻¹, and number 459. The lowest one's kinetic energy is 78% Ca and 15% O, and the highest one's 100% O. With the field that a long polar wave brings, the highest frequency in any direction is 933 cm⁻¹.", "By site, the lowest vibration's kinetic energy is 68% Ca2 and 12% O44."], "on_the_method": {"caveats": ["The static permittivity is too unsure to count as a result. A polar vibration, at 37i cm⁻¹, is too near zero to tell whether the crystal would distort, since for such a vibration a real frequency under 60 cm⁻¹ can't be told from an imaginary one."]}}, "run_times": {"this_calculation": ["Our DFT code, r²SCAN DFPT Γ-point phonons, permittivity and Born charges with their ground state (154 atoms, 9 k-points, further k-points of its own for the field's response): 10 h on 16 vCPUs (Intel Xeon)."]}}